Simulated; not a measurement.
{"formula": "C10H10Br2O2", "space_group": "Cc", "property": "orbital make-up of the electronic states", "method": {"name": "r²SCAN+rVV10, with Löwdin's projections of the states", "program": "our DFT code", "known_error": "In our tests on 61 crystals, our DFT code and VASP agreed within 0.05 eV on a centre and 1 point on a share nine times in ten, but another choice of orbitals often changes a share by 10 to 60% of itself, and typically moves a centre by 0.1 eV, or by 0.3 for an early metal's d and 0.7 for a metal's p."}, "notes": ["Our DFT code projects the states on free atoms' orbitals, made orthogonal by Löwdin's method, and our own script averages over energy, so counts and shares are approximate.", "A shell's centre is the mean energy of the middle 80% of its filled states, over all its element's atoms, and its marks are the means around their 10% and 90% points. Its count includes its share of the bonds, so a formally empty shell has one too.", "Energies are from the valence-band top, and states are counted down to −12 eV. A shell may have gaps between its marks, so its centre is a mean and needn't be a level. Weight in a distant band can pull a mark far out, and the centre too.", "The shares of the highest filled and the lowest empty state are means over any states that are degenerate with them. Those within 0.3 eV can differ, since a flatter band nearby can outweigh that state.", "The rest of the states lies in shells that aren't named, such as most elements' outer s, or in no orbital, as between the atoms.", "These states are calculated without spin–orbit coupling, which would split Br 4p."], "caution": "Some of these results are doubtful; see the notes after them.", "values": {"filled_shells": {"C 2p": {"electrons_per_atom": 2.7, "centre_eV": -4.54, "lower_mark_eV": -9.0, "upper_mark_eV": -1.3}, "H 1s": {"electrons_per_atom": 0.7, "centre_eV": -4.63, "lower_mark_eV": -10.7, "upper_mark_eV": -2.2}, "O 2p": {"electrons_per_atom": 4.5, "centre_eV": -3.23, "lower_mark_eV": -6.5, "upper_mark_eV": -0.4}, "Br 4p": {"electrons_per_atom": 5.0, "centre_eV": -2.04, "lower_mark_eV": -5.2, "upper_mark_eV": -0.5}}, "shares_within_0.3_eV_of_the_valence_band_top_percent": {"C 2p": 40, "Br 4p": 30, "O 2p": 24, "H 1s": 3, "the rest": 3}, "shares_within_0.3_eV_of_the_conduction_band_bottom_percent": {"C 2p": 58, "O 2p": 35, "Br 4p": 4, "H 1s": 1, "the rest": 2}, "shares_of_the_highest_filled_state_percent": {"C 2p": 51, "Br 4p": 43, "H 1s": 3, "O 2p": 2, "the rest": 1}, "shares_of_the_lowest_empty_state_percent": {"C 2p": 59, "O 2p": 36, "H 1s": 2, "Br 4p": 1, "the rest": 2}}, "structure": {"cell": {"a": 5.243, "b": 17.959, "c": 11.237, "beta": 102.6}, "sites": [["C", "4a", 0, 0.0201, 0], ["C", "4a", 0.0523, 0.2687, 0.4535], ["C", "4a", 0.0431, 0.0981, 0.3897], ["C", "4a", 0.0551, 0.0999, 0.0293], ["C", "4a", 0.0971, 0.0185, 0.4173], ["C", "4a", 0.172, 0.272, 0.7887], ["C", "4a", 0.2791, 0.3993, 0.042], ["C", "4a", 0.3086, 0.2808, 0.9232], ["C", "4a", 0.3236, 0.4802, 0.0663], ["C", "4a", 0.3683, 0.3611, 0.9562], ["H", "4a", 0.0235, 0.1327, 0.9454], ["H", "4a", -0.0019, 0.3069, 0.7643], ["H", "4a", 0.1509, 0.2638, 0.549], ["H", "4a", 0.1126, 0.2139, 0.7716], ["H", "4a", 0.1898, 0.2542, 0.3972], ["H", "4a", 0.1739, 0.262, 0.9787], ["H", "4a", 0.2599, 0.1066, 0.0762], ["H", "4a", 0.3064, 0.2865, 0.7309], ["H", "4a", 0.4326, 0.3796, 0.5886], ["H", "4a", 0.4941, 0.1732, 0.9359], ["O", "4a", 0.1433, 0.1305, 0.3163], ["O", "4a", 0.2162, 0.4865, 0.6361], ["Br", "4a", 0.0743, 0.3539, 0.1415], ["Br", "4a", 0.3183, 0.0262, 0.8264]], "relaxed_in": "r²SCAN+rVV10", "starting_structure": "a measured one from the Crystallography Open Database"}, "ground_state": {"method": "r²SCAN+rVV10", "program": "our DFT code", "energy_above_hull_meV_per_atom": 245, "magnetic_order": "none"}, "notes_on_the_results": {"notes": ["What a shell has below the lowest energy that is counted, as in the 2s bands of N, O and F, is left out, so its count can be short. That limit may run through a band here, so the marks and centres of H 1s may depend on it.", "The remaining notes are on the crystal's structure and ground state.", "Its volume ends 9% smaller than in the measured structure from which it began. The calculation leaves out thermal and zero-point expansion.", "In our tests on crystals of molecules, so narrow a gap in r²SCAN+rVV10 was typically 25 to 40% narrower than HSE06's, which may itself be too narrow."]}, "run_times": {"this_property": ["Our DFT code, r²SCAN+rVV10 single point with density of states (48 atoms, 75 k-points, 605-point k-mesh for the density of states): 2.9 min on 16 vCPUs (AMD EPYC)."]}}